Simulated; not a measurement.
{"material": "amorphous Si₀.₆Sr₀.₄O₀.₉₇N₀.₄₂ on 4H-SiC", "family": "amorphous insulators on GaN and silicon carbide", "design": {"channel": "4H-SiC", "host": "Si", "guest": "Sr", "share": 0.4, "nitrogen": 0.3}, "what": "one periodic stack of amorphous Si₀.₆Sr₀.₄O₀.₉₇N₀.₄₂ and 4H-SiC(0001), with two interfaces", "formula": "Sr18C120H24N22O51Si147", "method": "Quenched from the melt with the learned potential PET-MAD, and partly relaxed in r²SCAN with the channel's inner planes held. The barriers use this stack's line-up, HSE06 edges for the channel, and dielectric-dependent PBE0 edges for the vibrating glass. The channel is two mirrored halves, whose backs are capped with hydrogen and face each other across a gap.", "check_against_measurements": {"summary": "Barriers for holes were compared with 18 photoemission values from three groups, mostly of simple oxides on GaN. A change of insulator within one group's values was 0.63 eV off, against 1.03 eV for predicting no change, but among the metal oxides alone it was hardly better than predicting no change. Barriers for electrons failed the same check (1.6 eV off, no better than no change), and oxynitrides, the interface's own dipole and the other properties are unchecked.", "properties": {"barrier for holes": {"bar": "missed, with an error in a change of 0.63 eV, where 0.5 was allowed and predicting no change gives 1.03", "least_change_taken_as_resolved": "0.65 eV"}}, "failed": {"barrier for electrons": "an error in a change of 1.63 eV, against a bar of 0.50 and 1.60 for predicting no change"}}, "known_limit": "Against 12 measured cases on GaN and SiC, ten of this method's conduction edges were within about 0.8 eV, as often high as low. MgO's was about 3 eV too low, and that of an oxide of Al and Ti 1.5 eV too high. So a change in the barrier for electrons between insulators was no better than predicting none.", "caveats": ["By our own rule, a cell is partly crystallised if its cations' strongest Bragg peak is over half a perfect crystal's. Glassy ones have 0.15 to 0.4 of it, and some lie between.", "The hybrid's gaps of these glasses can miss those of real films by about 2 eV either way. Silica's is 9.9 eV against a measured 8.9 (Afanas'ev and Stesmans, 2000), and MgO's barriers on GaN are 2.3 eV for holes and 0.1 for electrons, against a measured 1.2 and 2.8 (Supardan and colleagues, 2019)."], "against_photoemission": "This very pair wasn't compared. In the check's SiO₂ on 4H-SiC, the insulator's conduction edge over the channel's valence edge is 0.13 eV above one group's measured value, and the barrier for holes is 0.88 eV above one group's measured value. Nitrogen moves the valence edge, and this design may miss by another amount.", "quench_ps": 13.8, "partly_crystallised": false, "strongest_bragg_peak_of_the_cations": 0.24, "barriers_ev": {"electrons": 1.056, "holes": 1.637}, "r2scan_gap_at_one_k_point_ev": 1.827, "largest_force_left_ev_angstrom": 0.085, "structure_from_learned_potential": {"lattice_angstrom": [[9.228, 5.328, 0.0], [-9.228, 5.328, 0.0], [0.0, 0.0, 47.336]], "sites_fractional": [["Si", 0.9998, 0.4972, 0.5793], ["Si", 0.1649, 0.8286, 0.5785], ["Si", 0.0008, 0.9942, 0.581], ["Si", 0.1734, 0.3342, 0.5795], ["Si", 0.3303, 0.6656, 0.5772], ["Si", 0.3275, 0.161, 0.5809], ["Si", 0.4984, 0.5044, 0.5794], ["Si", 0.6665, 0.8331, 0.5715], ["Si", 0.4956, 0.9957, 0.5802], ["Si", 0.6648, 0.3281, 0.5814], ["Si", 0.8351, 0.6619, 0.5774], ["Si", 0.8329, 0.1676, 0.5817], ["C", 0.1665, 0.6658, 0.5647], ["C", 0.331, 0.9986, 0.5661], ["C", 0.1633, 0.1628, 0.5665], ["C", 0.3341, 0.5011, 0.5645], ["C", 0.4992, 0.8313, 0.5649], ["C", 0.4963, 0.3329, 0.5683], ["C", 0.6679, 0.6654, 0.5658], ["C", 0.8357, 0.9998, 0.5675], ["C", 0.6651, 0.1629, 0.5666], ["C", 0.8302, 0.4941, 0.5651], ["C", 0.9989, 0.8315, 0.5651], ["C", 0.0025, 0.3308, 0.5669], ["Si", 0.1661, 0.6664, 0.5254], ["Si", 0.333, 0.0005, 0.5262], ["Si", 0.166, 0.1657, 0.5263], ["Si", 0.3327, 0.4993, 0.5253], ["Si", 0.4994, 0.8334, 0.5248], ["Si", 0.4988, 0.3326, 0.5269], ["Si", 0.6667, 0.6655, 0.5249], ["Si", 0.8349, 0.0012, 0.5257], ["Si", 0.6666, 0.1669, 0.5267], ["Si", 0.8328, 0.4982, 0.5259], ["Si", 0.0006, 0.8335, 0.5256], ["Si", 0.0002, 0.3331, 0.5266], ["C", 0.1667, 0.5, 0.5126], ["C", 0.3333, 0.8333, 0.5126], ["C", 0.1667, 1.0, 0.5126], ["C", 0.3333, 0.3333, 0.5126], ["C", 0.5, 0.6667, 0.5126], ["C", 0.5, 0.1667, 0.5126], ["C", 0.6667, 0.5, 0.5126], ["C", 0.8333, 0.8333, 0.5126], ["C", 0.6667, 1.0, 0.5126], ["C", 0.8333, 0.3333, 0.5126], ["C", 0.0, 0.6667, 0.5126], ["C", 0.0, 0.1667, 0.5126], ["Si", 0.1667, 0.5, 0.4725], ["Si", 0.3333, 0.8333, 0.4725], ["Si", 0.1667, 1.0, 0.4725], ["Si", 0.3333, 0.3333, 0.4725], ["Si", 0.5, 0.6667, 0.4725], ["Si", 0.5, 0.1667, 0.4725], ["Si", 0.6667, 0.5, 0.4725], ["Si", 0.8333, 0.8333, 0.4725], ["Si", 0.6667, 1.0, 0.4725], ["Si", 0.8333, 0.3333, 0.4725], ["Si", 0.0, 0.6667, 0.4725], ["Si", 0.0, 0.1667, 0.4725], ["C", 0.1667, 0.6667, 0.4592], ["C", 0.3333, 0.0, 0.4592], ["C", 0.1667, 0.1667, 0.4592], ["C", 0.3333, 0.5, 0.4592], ["C", 0.5, 0.8333, 0.4592], ["C", 0.5, 0.3333, 0.4592], ["C", 0.6667, 0.6667, 0.4592], ["C", 0.8333, 0.0, 0.4592], ["C", 0.6667, 0.1667, 0.4592], ["C", 0.8333, 0.5, 0.4592], ["C", 0.0, 0.8333, 0.4592], ["C", 0.0, 0.3333, 0.4592], ["Si", 0.1667, 0.6667, 0.4193], ["Si", 0.3333, 0.0, 0.4193], ["Si", 0.1667, 0.1667, 0.4193], ["Si", 0.3333, 0.5, 0.4193], ["Si", 0.5, 0.8333, 0.4193], ["Si", 0.5, 0.3333, 0.4193], ["Si", 0.6667, 0.6667, 0.4193], ["Si", 0.8333, 0.0, 0.4193], ["Si", 0.6667, 0.1667, 0.4193], ["Si", 0.8333, 0.5, 0.4193], ["Si", 0.0, 0.8333, 0.4193], ["Si", 0.0, 0.3333, 0.4193], ["C", 1.0, 0.5, 0.4062], ["C", 0.1667, 0.8333, 0.4062], ["C", 0.0, 0.0, 0.4062], ["C", 0.1667, 0.3333, 0.4062], ["C", 0.3333, 0.6667, 0.4062], ["C", 0.3333, 0.1667, 0.4062], ["C", 0.5, 0.5, 0.4062], ["C", 0.6667, 0.8333, 0.4062], ["C", 0.5, 1.0, 0.4062], ["C", 0.6667, 0.3333, 0.4062], ["C", 0.8333, 0.6667, 0.4062], ["C", 0.8333, 0.1667, 0.4062], ["Si", 1.0, 0.5, 0.3662], ["Si", 0.1667, 0.8333, 0.3662], ["Si", 0.0, 0.0, 0.3662], ["Si", 0.1667, 0.3333, 0.3662], ["Si", 0.3333, 0.6667, 0.3662], ["Si", 0.3333, 0.1667, 0.3662], ["Si", 0.5, 0.5, 0.3662], ["Si", 0.6667, 0.8333, 0.3662], ["Si", 0.5, 1.0, 0.3662], ["Si", 0.6667, 0.3333, 0.3662], ["Si", 0.8333, 0.6667, 0.3662], ["Si", 0.8333, 0.1667, 0.3662], ["C", 0.1667, 0.6667, 0.3528], ["C", 0.3333, 0.0, 0.3528], ["C", 0.1667, 0.1667, 0.3528], ["C", 0.3333, 0.5, 0.3528], ["C", 0.5, 0.8333, 0.3528], ["C", 0.5, 0.3333, 0.3528], ["C", 0.6667, 0.6667, 0.3528], ["C", 0.8333, 0.0, 0.3528], ["C", 0.6667, 0.1667, 0.3528], ["C", 0.8333, 0.5, 0.3528], ["C", 0.0, 0.8333, 0.3528], ["C", 0.0, 0.3333, 0.3528], ["H", 0.1667, 0.6667, 0.3302], ["H", 0.3333, 0.0, 0.3302], ["H", 0.1667, 0.1667, 0.3302], ["H", 0.3333, 0.5, 0.3302], ["H", 0.5, 0.8333, 0.3302], ["H", 0.5, 0.3333, 0.3302], ["H", 0.6667, 0.6667, 0.3302], ["H", 0.8333, 0.0, 0.3302], ["H", 0.6667, 0.1667, 0.3302], ["H", 0.8333, 0.5, 0.3302], ["H", 0.0, 0.8333, 0.3302], ["H", 0.0, 0.3333, 0.3302], ["Si", 0.9988, 0.5055, 0.9994], ["Si", 0.1692, 0.836, 0.9981], ["Si", 0.0026, 0.0053, 0.9969], ["Si", 0.1706, 0.3399, 0.9992], ["Si", 0.3389, 0.6756, 0.0026], ["Si", 0.334, 0.1782, 0.9956], ["Si", 0.5018, 0.5048, 0.0008], ["Si", 0.6694, 0.8406, 0.0018], ["Si", 0.5019, 0.0097, 0.0023], ["Si", 0.6688, 0.337, 0.0], ["Si", 0.834, 0.668, 0.0012], ["Si", 0.8334, 0.171, 0.001], ["C", 0.1674, 0.6685, 0.0129], ["C", 0.3327, 0.0081, 0.0118], ["C", 0.1674, 0.172, 0.0121], ["C", 0.3355, 0.5054, 0.0137], ["C", 0.5034, 0.8413, 0.0151], ["C", 0.5022, 0.3379, 0.0125], ["C", 0.6682, 0.6721, 0.0132], ["C", 0.8366, 0.0053, 0.0129], ["C", 0.6691, 0.1731, 0.0146], ["C", 0.8343, 0.5025, 0.0141], ["C", 0.0013, 0.837, 0.0119], ["C", 0.0025, 0.339, 0.0118], ["Si", 0.1662, 0.6669, 0.0531], ["Si", 0.3324, 0.0022, 0.0523], ["Si", 0.167, 0.1672, 0.0522], ["Si", 0.3333, 0.5002, 0.0535], ["Si", 0.5006, 0.8348, 0.0543], ["Si", 0.4998, 0.3332, 0.0527], ["Si", 0.6669, 0.6674, 0.0535], ["Si", 0.8345, 0.001, 0.0531], ["Si", 0.6669, 0.1679, 0.0539], ["Si", 0.8336, 0.5002, 0.0536], ["Si", 0.0008, 0.8347, 0.0524], ["Si", 0.0008, 0.3344, 0.0528], ["C", 0.1667, 0.5, 0.0664], ["C", 0.3333, 0.8333, 0.0664], ["C", 0.1667, 1.0, 0.0664], ["C", 0.3333, 0.3333, 0.0664], ["C", 0.5, 0.6667, 0.0664], ["C", 0.5, 0.1667, 0.0664], ["C", 0.6667, 0.5, 0.0664], ["C", 0.8333, 0.8333, 0.0664], ["C", 0.6667, 1.0, 0.0664], ["C", 0.8333, 0.3333, 0.0664], ["C", 0.0, 0.6667, 0.0664], ["C", 0.0, 0.1667, 0.0664], ["Si", 0.1667, 0.5, 0.1064], ["Si", 0.3333, 0.8333, 0.1064], ["Si", 0.1667, 1.0, 0.1064], ["Si", 0.3333, 0.3333, 0.1064], ["Si", 0.5, 0.6667, 0.1064], ["Si", 0.5, 0.1667, 0.1064], ["Si", 0.6667, 0.5, 0.1064], ["Si", 0.8333, 0.8333, 0.1064], ["Si", 0.6667, 1.0, 0.1064], ["Si", 0.8333, 0.3333, 0.1064], ["Si", 0.0, 0.6667, 0.1064], ["Si", 0.0, 0.1667, 0.1064], ["C", 0.1667, 0.6667, 0.1197], ["C", 0.3333, 0.0, 0.1197], ["C", 0.1667, 0.1667, 0.1197], ["C", 0.3333, 0.5, 0.1197], ["C", 0.5, 0.8333, 0.1197], ["C", 0.5, 0.3333, 0.1197], ["C", 0.6667, 0.6667, 0.1197], ["C", 0.8333, 0.0, 0.1197], ["C", 0.6667, 0.1667, 0.1197], ["C", 0.8333, 0.5, 0.1197], ["C", 0.0, 0.8333, 0.1197], ["C", 0.0, 0.3333, 0.1197], ["Si", 0.1667, 0.6667, 0.1596], ["Si", 0.3333, 0.0, 0.1596], ["Si", 0.1667, 0.1667, 0.1596], ["Si", 0.3333, 0.5, 0.1596], ["Si", 0.5, 0.8333, 0.1596], ["Si", 0.5, 0.3333, 0.1596], ["Si", 0.6667, 0.6667, 0.1596], ["Si", 0.8333, 0.0, 0.1596], ["Si", 0.6667, 0.1667, 0.1596], ["Si", 0.8333, 0.5, 0.1596], ["Si", 0.0, 0.8333, 0.1596], ["Si", 0.0, 0.3333, 0.1596], ["C", 1.0, 0.5, 0.1728], ["C", 0.1667, 0.8333, 0.1728], ["C", 0.0, 0.0, 0.1728], ["C", 0.1667, 0.3333, 0.1728], ["C", 0.3333, 0.6667, 0.1728], ["C", 0.3333, 0.1667, 0.1728], ["C", 0.5, 0.5, 0.1728], ["C", 0.6667, 0.8333, 0.1728], ["C", 0.5, 1.0, 0.1728], ["C", 0.6667, 0.3333, 0.1728], ["C", 0.8333, 0.6667, 0.1728], ["C", 0.8333, 0.1667, 0.1728], ["Si", 1.0, 0.5, 0.2128], ["Si", 0.1667, 0.8333, 0.2128], ["Si", 0.0, 0.0, 0.2128], ["Si", 0.1667, 0.3333, 0.2128], ["Si", 0.3333, 0.6667, 0.2128], ["Si", 0.3333, 0.1667, 0.2128], ["Si", 0.5, 0.5, 0.2128], ["Si", 0.6667, 0.8333, 0.2128], ["Si", 0.5, 1.0, 0.2128], ["Si", 0.6667, 0.3333, 0.2128], ["Si", 0.8333, 0.6667, 0.2128], ["Si", 0.8333, 0.1667, 0.2128], ["C", 0.1667, 0.6667, 0.2261], ["C", 0.3333, 0.0, 0.2261], ["C", 0.1667, 0.1667, 0.2261], ["C", 0.3333, 0.5, 0.2261], ["C", 0.5, 0.8333, 0.2261], ["C", 0.5, 0.3333, 0.2261], ["C", 0.6667, 0.6667, 0.2261], ["C", 0.8333, 0.0, 0.2261], ["C", 0.6667, 0.1667, 0.2261], ["C", 0.8333, 0.5, 0.2261], ["C", 0.0, 0.8333, 0.2261], ["C", 0.0, 0.3333, 0.2261], ["H", 0.1667, 0.6667, 0.2487], ["H", 0.3333, 0.0, 0.2487], ["H", 0.1667, 0.1667, 0.2487], ["H", 0.3333, 0.5, 0.2487], ["H", 0.5, 0.8333, 0.2487], ["H", 0.5, 0.3333, 0.2487], ["H", 0.6667, 0.6667, 0.2487], ["H", 0.8333, 0.0, 0.2487], ["H", 0.6667, 0.1667, 0.2487], ["H", 0.8333, 0.5, 0.2487], ["H", 0.0, 0.8333, 0.2487], ["H", 0.0, 0.3333, 0.2487], ["N", 0.1395, 0.8161, 0.615], ["Sr", 0.1837, 0.489, 0.7328], ["N", 0.6059, 0.9441, 0.8696], ["O", 0.8766, 0.215, 0.8692], ["O", 0.1348, 0.5189, 0.7822], ["O", 0.6186, 0.1255, 0.7848], ["O", 0.3882, 0.9606, 0.813], ["O", 0.6569, 0.3182, 0.6152], ["N", 0.7221, 0.1879, 0.7341], ["N", 0.5258, 0.0153, 0.9659], ["O", 0.8105, 0.147, 0.682], ["N", 0.6308, 0.1849, 0.8417], ["O", 0.0517, 0.1598, 0.8034], ["Si", 0.3446, 0.3649, 0.9489], ["Sr", 0.2882, 0.4452, 0.8152], ["Sr", 0.9283, 0.1216, 0.9256], ["O", 0.3962, 0.99, 0.8966], ["O", 0.8358, 0.162, 0.6154], ["Si", 0.1324, 0.1657, 0.7701], ["O", 0.8418, 0.6572, 0.6121], ["O", 0.1938, 0.3643, 0.964], ["Sr", 0.2044, 0.5885, 0.9299], ["O", 0.117, 0.7, 0.8183], ["O", 0.4729, 0.9625, 0.6128], ["Si", 0.3499, 0.5342, 0.6279], ["Si", 0.7083, 0.7297, 0.8237], ["Si", 0.2597, 0.2491, 0.6379], ["Sr", 0.5989, 0.8757, 0.7765], ["Sr", 0.3859, 0.1481, 0.695], ["N", 0.6902, 0.3333, 0.9629], ["O", 0.6734, 0.2976, 0.6849], ["Si", 0.8831, 0.8504, 0.8734], ["Si", 0.9254, 0.0269, 0.8216], ["O", 0.3714, 0.387, 0.8589], ["Si", 0.792, 0.2651, 0.7022], ["O", 0.4205, 0.3499, 0.6564], ["O", 0.0494, 0.2195, 0.7483], ["Sr", 0.197, 0.8364, 0.7737], ["O", 0.0496, 0.4219, 0.8313], ["Si", 0.9868, 0.6515, 0.6259], ["N", 0.0035, 0.5134, 0.6143], ["Si", 0.9035, 0.8598, 0.7685], ["O", 0.8194, 0.1739, 0.9661], ["Si", 0.7225, 0.1065, 0.8521], ["O", 0.997, 0.0075, 0.963], ["O", 0.4888, 0.5034, 0.9661], ["Sr", 0.6639, 0.6717, 0.9285], ["Si", 0.1536, 0.969, 0.6302], ["N", 0.3332, 0.2084, 0.96], ["Sr", 0.9605, 0.075, 0.7056], ["O", 0.7128, 0.5847, 0.817], ["Si", 0.6726, 0.1702, 0.9504], ["Sr", 0.0033, 0.3399, 0.6502], ["O", 0.9395, 0.4896, 0.8725], ["Si", 0.7708, 0.5415, 0.7859], ["O", 0.7882, 0.8601, 0.746], ["O", 0.502, 0.8371, 0.9217], ["N", 0.8191, 0.5437, 0.9163], ["O", 0.0126, 0.9828, 0.6161], ["Si", 0.5439, 0.9886, 0.9013], ["O", 0.3696, 0.7081, 0.9678], ["O", 0.8883, 0.8991, 0.9052], ["N", 0.8344, 0.868, 0.8027], ["Sr", 0.6295, 0.103, 0.6469], ["Si", 0.0359, 0.5381, 0.807], ["O", 0.4755, 0.7408, 0.7317], ["Si", 0.572, 0.129, 0.7513], ["O", 0.4497, 0.9537, 0.748], ["N", 0.6844, 0.1318, 0.9169], ["O", 0.4624, 0.1952, 0.7495], ["O", 0.3334, 0.6602, 0.6119], ["Si", 0.4054, 0.8378, 0.7206], ["N", 0.3284, 0.5463, 0.6628], ["O", 0.45, 0.9335, 0.6919], ["Sr", 0.6133, 0.3943, 0.8566], ["O", 0.9745, 0.9921, 0.8519], ["Si", 0.3189, 0.3974, 0.6783], ["O", 0.8879, 0.6979, 0.7695], ["N", 0.2932, 0.1347, 0.6176], ["N", 0.3631, 0.4385, 0.9167], ["O", 0.6514, 0.84, 0.9662], ["Sr", 0.6014, 0.6099, 0.7279], ["Si", 0.8267, 0.5013, 0.95], ["Sr", 0.885, 0.2622, 0.777], ["O", 0.9427, 0.7367, 0.8703], ["O", 0.2312, 0.739, 0.7221], ["Si", 0.0016, 0.3841, 0.8644], ["O", 0.794, 0.0657, 0.8245], ["Si", 0.4633, 0.3126, 0.7742], ["O", 0.377, 0.4127, 0.7098], ["Sr", 0.2711, 0.8221, 0.8573], ["O", 0.5493, 0.7291, 0.822], ["N", 0.2214, 0.3581, 0.6156], ["Sr", 0.6881, 0.4806, 0.6505], ["Sr", 0.1999, 0.9756, 0.9294], ["O", 0.1829, 0.9672, 0.6634], ["O", 0.5022, 0.5455, 0.6139], ["N", 0.0782, 0.9883, 0.7639], ["Si", 0.5226, 0.1231, 0.8136], ["O", 0.8115, 0.6323, 0.9668], ["N", 0.3946, 0.6452, 0.8731], ["Si", 0.5532, 0.7671, 0.8599], ["O", 0.9602, 0.3951, 0.7047], ["O", 0.9791, 0.51, 0.9638], ["Si", 0.329, 0.4664, 0.8831], ["O", 0.1733, 0.8212, 0.9647], ["Sr", 0.2328, 0.7515, 0.6655], ["Si", 0.9545, 0.6233, 0.893], ["O", 0.4806, 0.2486, 0.8058], ["N", 0.6146, 0.4711, 0.7675], ["O", 0.1394, 0.4048, 0.8835], ["N", 0.71, 0.7514, 0.8599], ["O", 0.1198, 0.7166, 0.9031], ["N", 0.863, 0.4632, 0.7965], ["Si", 0.5117, 0.8564, 0.9556], ["N", 0.3027, 0.3032, 0.7741], ["O", 0.9616, 0.6413, 0.6591], ["N", 0.1653, 0.233, 0.6691]]}, "structure_after_r2scan": {"lattice_angstrom": [[9.228, 5.328, 0.0], [-9.228, 5.328, 0.0], [0.0, 0.0, 47.336]], "sites_fractional": [["Si", 0.9983, 0.4959, 0.58], ["Si", 0.164, 0.8267, 0.5785], ["Si", 0.0001, 0.9924, 0.5805], ["Si", 0.173, 0.3327, 0.5795], ["Si", 0.3297, 0.6637, 0.5773], ["Si", 0.3268, 0.1592, 0.5807], ["Si", 0.4982, 0.5034, 0.5791], ["Si", 0.6656, 0.8315, 0.5718], ["Si", 0.4949, 0.9936, 0.58], ["Si", 0.6634, 0.3256, 0.5812], ["Si", 0.834, 0.6605, 0.5774], ["Si", 0.8323, 0.1652, 0.5815], ["C", 0.1654, 0.6637, 0.565], ["C", 0.3304, 0.9969, 0.5661], ["C", 0.1631, 0.1618, 0.5663], ["C", 0.3335, 0.4996, 0.5645], ["C", 0.4983, 0.8294, 0.5649], ["C", 0.496, 0.3317, 0.5683], ["C", 0.6676, 0.6645, 0.5656], ["C", 0.8349, 0.998, 0.5672], ["C", 0.6645, 0.1612, 0.5665], ["C", 0.8293, 0.4927, 0.5653], ["C", 0.9981, 0.8294, 0.5649], ["C", 0.0019, 0.3301, 0.5672], ["Si", 0.1659, 0.6659, 0.5256], ["Si", 0.3328, 0.0001, 0.5262], ["Si", 0.1659, 0.1656, 0.5263], ["Si", 0.3326, 0.4992, 0.5253], ["Si", 0.4993, 0.833, 0.5248], ["Si", 0.4986, 0.3324, 0.5269], ["Si", 0.6668, 0.6655, 0.5249], ["Si", 0.8345, 0.0006, 0.5256], ["Si", 0.6665, 0.1665, 0.5267], ["Si", 0.8328, 0.4979, 0.526], ["Si", 0.0004, 0.833, 0.5256], ["Si", 0.0002, 0.3331, 0.5268], ["C", 0.1667, 0.5, 0.5126], ["C", 0.3333, 0.8333, 0.5126], ["C", 0.1667, 1.0, 0.5126], ["C", 0.3333, 0.3333, 0.5126], ["C", 0.5, 0.6667, 0.5126], ["C", 0.5, 0.1667, 0.5126], ["C", 0.6667, 0.5, 0.5126], ["C", 0.8333, 0.8333, 0.5126], ["C", 0.6667, 1.0, 0.5126], ["C", 0.8333, 0.3333, 0.5126], ["C", 0.0, 0.6667, 0.5126], ["C", 0.0, 0.1667, 0.5126], ["Si", 0.1667, 0.5, 0.4725], ["Si", 0.3333, 0.8333, 0.4725], ["Si", 0.1667, 1.0, 0.4725], ["Si", 0.3333, 0.3333, 0.4725], ["Si", 0.5, 0.6667, 0.4725], ["Si", 0.5, 0.1667, 0.4725], ["Si", 0.6667, 0.5, 0.4725], ["Si", 0.8333, 0.8333, 0.4725], ["Si", 0.6667, 1.0, 0.4725], ["Si", 0.8333, 0.3333, 0.4725], ["Si", 0.0, 0.6667, 0.4725], ["Si", 0.0, 0.1667, 0.4725], ["C", 0.1667, 0.6667, 0.4592], ["C", 0.3333, 0.0, 0.4592], ["C", 0.1667, 0.1667, 0.4592], ["C", 0.3333, 0.5, 0.4592], ["C", 0.5, 0.8333, 0.4592], ["C", 0.5, 0.3333, 0.4592], ["C", 0.6667, 0.6667, 0.4592], ["C", 0.8333, 0.0, 0.4592], ["C", 0.6667, 0.1667, 0.4592], ["C", 0.8333, 0.5, 0.4592], ["C", 0.0, 0.8333, 0.4592], ["C", 0.0, 0.3333, 0.4592], ["Si", 0.1667, 0.6667, 0.4193], ["Si", 0.3333, 0.0, 0.4193], ["Si", 0.1667, 0.1667, 0.4193], ["Si", 0.3333, 0.5, 0.4193], ["Si", 0.5, 0.8333, 0.4193], ["Si", 0.5, 0.3333, 0.4193], ["Si", 0.6667, 0.6667, 0.4193], ["Si", 0.8333, 0.0, 0.4193], ["Si", 0.6667, 0.1667, 0.4193], ["Si", 0.8333, 0.5, 0.4193], ["Si", 0.0, 0.8333, 0.4193], ["Si", 0.0, 0.3333, 0.4193], ["C", 1.0, 0.5, 0.4062], ["C", 0.1667, 0.8333, 0.4062], ["C", 0.0, 0.0, 0.4062], ["C", 0.1667, 0.3333, 0.4062], ["C", 0.3333, 0.6667, 0.4062], ["C", 0.3333, 0.1667, 0.4062], ["C", 0.5, 0.5, 0.4062], ["C", 0.6667, 0.8333, 0.4062], ["C", 0.5, 1.0, 0.4062], ["C", 0.6667, 0.3333, 0.4062], ["C", 0.8333, 0.6667, 0.4062], ["C", 0.8333, 0.1667, 0.4062], ["Si", 1.0, 0.5, 0.3662], ["Si", 0.1667, 0.8333, 0.3662], ["Si", 0.0, 0.0, 0.3662], ["Si", 0.1667, 0.3333, 0.3662], ["Si", 0.3333, 0.6667, 0.3662], ["Si", 0.3333, 0.1667, 0.3662], ["Si", 0.5, 0.5, 0.3662], ["Si", 0.6667, 0.8333, 0.3662], ["Si", 0.5, 1.0, 0.3662], ["Si", 0.6667, 0.3333, 0.3662], ["Si", 0.8333, 0.6667, 0.3662], ["Si", 0.8333, 0.1667, 0.3662], ["C", 0.1667, 0.6667, 0.3528], ["C", 0.3333, 0.0, 0.3528], ["C", 0.1667, 0.1667, 0.3528], ["C", 0.3333, 0.5, 0.3528], ["C", 0.5, 0.8333, 0.3528], ["C", 0.5, 0.3333, 0.3528], ["C", 0.6667, 0.6667, 0.3528], ["C", 0.8333, 0.0, 0.3528], ["C", 0.6667, 0.1667, 0.3528], ["C", 0.8333, 0.5, 0.3528], ["C", 0.0, 0.8333, 0.3528], ["C", 0.0, 0.3333, 0.3528], ["H", 0.1667, 0.6667, 0.3302], ["H", 0.3333, 0.0, 0.3302], ["H", 0.1667, 0.1667, 0.3302], ["H", 0.3333, 0.5, 0.3302], ["H", 0.5, 0.8333, 0.3302], ["H", 0.5, 0.3333, 0.3302], ["H", 0.6667, 0.6667, 0.3302], ["H", 0.8333, 0.0, 0.3302], ["H", 0.6667, 0.1667, 0.3302], ["H", 0.8333, 0.5, 0.3302], ["H", 0.0, 0.8333, 0.3302], ["H", 0.0, 0.3333, 0.3302], ["Si", 0.9983, 0.5035, 0.9995], ["Si", 0.1682, 0.8344, 0.9982], ["Si", 0.0014, 0.0029, 0.997], ["Si", 0.1699, 0.3376, 0.9993], ["Si", 0.3376, 0.673, 0.0025], ["Si", 0.3329, 0.1753, 0.9959], ["Si", 0.5008, 0.5023, 0.0009], ["Si", 0.6686, 0.8375, 0.0017], ["Si", 0.5008, 0.0066, 0.0021], ["Si", 0.668, 0.3342, 0.9999], ["Si", 0.8332, 0.6655, 0.0009], ["Si", 0.8327, 0.1684, 0.0008], ["C", 0.1668, 0.6668, 0.0129], ["C", 0.3323, 0.0058, 0.0119], ["C", 0.1664, 0.1698, 0.0122], ["C", 0.3348, 0.5036, 0.0137], ["C", 0.5026, 0.8387, 0.015], ["C", 0.5019, 0.3359, 0.0126], ["C", 0.6677, 0.6697, 0.0131], ["C", 0.8353, 0.003, 0.0129], ["C", 0.6684, 0.1706, 0.0145], ["C", 0.8337, 0.5006, 0.014], ["C", 0.0002, 0.8348, 0.0119], ["C", 0.0017, 0.337, 0.0117], ["Si", 0.166, 0.6663, 0.053], ["Si", 0.3325, 0.0018, 0.0523], ["Si", 0.1666, 0.1667, 0.0522], ["Si", 0.3331, 0.4999, 0.0534], ["Si", 0.5005, 0.8345, 0.0541], ["Si", 0.4999, 0.3328, 0.0526], ["Si", 0.6669, 0.667, 0.0533], ["Si", 0.8342, 0.0006, 0.053], ["Si", 0.6667, 0.1675, 0.0537], ["Si", 0.8334, 0.4998, 0.0535], ["Si", 0.0004, 0.8341, 0.0523], ["Si", 0.0007, 0.334, 0.0527], ["C", 0.1667, 0.5, 0.0664], ["C", 0.3333, 0.8333, 0.0664], ["C", 0.1667, 1.0, 0.0664], ["C", 0.3333, 0.3333, 0.0664], ["C", 0.5, 0.6667, 0.0664], ["C", 0.5, 0.1667, 0.0664], ["C", 0.6667, 0.5, 0.0664], ["C", 0.8333, 0.8333, 0.0664], ["C", 0.6667, 1.0, 0.0664], ["C", 0.8333, 0.3333, 0.0664], ["C", 0.0, 0.6667, 0.0664], ["C", 0.0, 0.1667, 0.0664], ["Si", 0.1667, 0.5, 0.1064], ["Si", 0.3333, 0.8333, 0.1064], ["Si", 0.1667, 1.0, 0.1064], ["Si", 0.3333, 0.3333, 0.1064], ["Si", 0.5, 0.6667, 0.1064], ["Si", 0.5, 0.1667, 0.1064], ["Si", 0.6667, 0.5, 0.1064], ["Si", 0.8333, 0.8333, 0.1064], ["Si", 0.6667, 1.0, 0.1064], ["Si", 0.8333, 0.3333, 0.1064], ["Si", 0.0, 0.6667, 0.1064], ["Si", 0.0, 0.1667, 0.1064], ["C", 0.1667, 0.6667, 0.1197], ["C", 0.3333, 0.0, 0.1197], ["C", 0.1667, 0.1667, 0.1197], ["C", 0.3333, 0.5, 0.1197], ["C", 0.5, 0.8333, 0.1197], ["C", 0.5, 0.3333, 0.1197], ["C", 0.6667, 0.6667, 0.1197], ["C", 0.8333, 0.0, 0.1197], ["C", 0.6667, 0.1667, 0.1197], ["C", 0.8333, 0.5, 0.1197], ["C", 0.0, 0.8333, 0.1197], ["C", 0.0, 0.3333, 0.1197], ["Si", 0.1667, 0.6667, 0.1596], ["Si", 0.3333, 0.0, 0.1596], ["Si", 0.1667, 0.1667, 0.1596], ["Si", 0.3333, 0.5, 0.1596], ["Si", 0.5, 0.8333, 0.1596], ["Si", 0.5, 0.3333, 0.1596], ["Si", 0.6667, 0.6667, 0.1596], ["Si", 0.8333, 0.0, 0.1596], ["Si", 0.6667, 0.1667, 0.1596], ["Si", 0.8333, 0.5, 0.1596], ["Si", 0.0, 0.8333, 0.1596], ["Si", 0.0, 0.3333, 0.1596], ["C", 1.0, 0.5, 0.1728], ["C", 0.1667, 0.8333, 0.1728], ["C", 0.0, 0.0, 0.1728], ["C", 0.1667, 0.3333, 0.1728], ["C", 0.3333, 0.6667, 0.1728], ["C", 0.3333, 0.1667, 0.1728], ["C", 0.5, 0.5, 0.1728], ["C", 0.6667, 0.8333, 0.1728], ["C", 0.5, 1.0, 0.1728], ["C", 0.6667, 0.3333, 0.1728], ["C", 0.8333, 0.6667, 0.1728], ["C", 0.8333, 0.1667, 0.1728], ["Si", 1.0, 0.5, 0.2128], ["Si", 0.1667, 0.8333, 0.2128], ["Si", 0.0, 0.0, 0.2128], ["Si", 0.1667, 0.3333, 0.2128], ["Si", 0.3333, 0.6667, 0.2128], ["Si", 0.3333, 0.1667, 0.2128], ["Si", 0.5, 0.5, 0.2128], ["Si", 0.6667, 0.8333, 0.2128], ["Si", 0.5, 1.0, 0.2128], ["Si", 0.6667, 0.3333, 0.2128], ["Si", 0.8333, 0.6667, 0.2128], ["Si", 0.8333, 0.1667, 0.2128], ["C", 0.1667, 0.6667, 0.2261], ["C", 0.3333, 0.0, 0.2261], ["C", 0.1667, 0.1667, 0.2261], ["C", 0.3333, 0.5, 0.2261], ["C", 0.5, 0.8333, 0.2261], ["C", 0.5, 0.3333, 0.2261], ["C", 0.6667, 0.6667, 0.2261], ["C", 0.8333, 0.0, 0.2261], ["C", 0.6667, 0.1667, 0.2261], ["C", 0.8333, 0.5, 0.2261], ["C", 0.0, 0.8333, 0.2261], ["C", 0.0, 0.3333, 0.2261], ["H", 0.1667, 0.6667, 0.2487], ["H", 0.3333, 0.0, 0.2487], ["H", 0.1667, 0.1667, 0.2487], ["H", 0.3333, 0.5, 0.2487], ["H", 0.5, 0.8333, 0.2487], ["H", 0.5, 0.3333, 0.2487], ["H", 0.6667, 0.6667, 0.2487], ["H", 0.8333, 0.0, 0.2487], ["H", 0.6667, 0.1667, 0.2487], ["H", 0.8333, 0.5, 0.2487], ["H", 0.0, 0.8333, 0.2487], ["H", 0.0, 0.3333, 0.2487], ["N", 0.1376, 0.813, 0.6151], ["Sr", 0.1855, 0.4718, 0.7322], ["N", 0.608, 0.9343, 0.8696], ["O", 0.8767, 0.2037, 0.8694], ["O", 0.1334, 0.5012, 0.782], ["O", 0.6155, 0.1081, 0.7846], ["O", 0.3823, 0.9535, 0.8135], ["O", 0.6541, 0.3115, 0.615], ["N", 0.7199, 0.1694, 0.7338], ["N", 0.5255, 0.0104, 0.9657], ["O", 0.8101, 0.1315, 0.6817], ["N", 0.6324, 0.1742, 0.8412], ["O", 0.0526, 0.1475, 0.8028], ["Si", 0.344, 0.3592, 0.9491], ["Sr", 0.2856, 0.4266, 0.815], ["Sr", 0.9289, 0.1156, 0.9256], ["O", 0.3964, 0.981, 0.8961], ["O", 0.8353, 0.1569, 0.6152], ["Si", 0.1345, 0.1519, 0.7698], ["O", 0.839, 0.6546, 0.6122], ["O", 0.1938, 0.3608, 0.964], ["Sr", 0.2044, 0.5743, 0.93], ["O", 0.1174, 0.683, 0.8182], ["O", 0.472, 0.9588, 0.6127], ["Si", 0.3509, 0.5315, 0.6279], ["Si", 0.71, 0.7183, 0.8235], ["Si", 0.2614, 0.2462, 0.6377], ["Sr", 0.6058, 0.863, 0.7747], ["Sr", 0.3878, 0.1425, 0.695], ["N", 0.69, 0.3289, 0.9627], ["O", 0.6754, 0.2849, 0.6847], ["Si", 0.8859, 0.8419, 0.8732], ["Si", 0.9266, 0.0154, 0.8211], ["O", 0.3724, 0.3755, 0.8593], ["Si", 0.7913, 0.2483, 0.7021], ["O", 0.4238, 0.3475, 0.6557], ["O", 0.0492, 0.2025, 0.7478], ["Sr", 0.1986, 0.8201, 0.7741], ["O", 0.0471, 0.4061, 0.8311], ["Si", 0.984, 0.651, 0.6263], ["N", 0.9988, 0.5107, 0.6153], ["Si", 0.9088, 0.8473, 0.7686], ["O", 0.8189, 0.1699, 0.9659], ["Si", 0.7236, 0.0957, 0.8518], ["O", 0.9957, 0.0048, 0.9632], ["O", 0.4874, 0.4989, 0.966], ["Sr", 0.6611, 0.6644, 0.9281], ["Si", 0.1514, 0.9656, 0.6301], ["N", 0.3329, 0.2035, 0.9603], ["Sr", 0.9596, 0.0588, 0.7056], ["O", 0.7129, 0.5725, 0.8167], ["Si", 0.6718, 0.1651, 0.9502], ["Sr", 0.003, 0.3309, 0.6501], ["O", 0.9396, 0.4784, 0.8726], ["Si", 0.7713, 0.5288, 0.7858], ["O", 0.7951, 0.8477, 0.7456], ["O", 0.5024, 0.8297, 0.9215], ["N", 0.8187, 0.5369, 0.916], ["O", 0.0113, 0.9793, 0.6156], ["Si", 0.5444, 0.9803, 0.901], ["O", 0.3673, 0.7046, 0.9676], ["O", 0.8898, 0.8923, 0.9048], ["N", 0.837, 0.8562, 0.8024], ["Sr", 0.6301, 0.0945, 0.6467], ["Si", 0.0346, 0.5214, 0.8067], ["O", 0.4855, 0.7345, 0.7299], ["Si", 0.5695, 0.1124, 0.7511], ["O", 0.4463, 0.9373, 0.7478], ["N", 0.6837, 0.1241, 0.9168], ["O", 0.4639, 0.183, 0.7492], ["O", 0.3299, 0.655, 0.6121], ["Si", 0.4069, 0.8251, 0.7198], ["N", 0.3317, 0.543, 0.6629], ["O", 0.4469, 0.9247, 0.6916], ["Sr", 0.6142, 0.382, 0.8574], ["O", 0.9781, 0.9824, 0.8514], ["Si", 0.3241, 0.3943, 0.6781], ["O", 0.8917, 0.6852, 0.7697], ["N", 0.2914, 0.1304, 0.6174], ["N", 0.3631, 0.4322, 0.9168], ["O", 0.649, 0.8337, 0.9661], ["Sr", 0.6144, 0.6026, 0.7262], ["Si", 0.826, 0.4969, 0.9499], ["Sr", 0.8841, 0.2471, 0.7764], ["O", 0.9473, 0.7293, 0.8702], ["O", 0.2334, 0.7202, 0.7212], ["Si", 0.0013, 0.3724, 0.8642], ["O", 0.7958, 0.0542, 0.8244], ["Si", 0.4657, 0.3024, 0.7735], ["O", 0.3842, 0.4077, 0.7094], ["Sr", 0.2694, 0.8105, 0.8572], ["O", 0.5517, 0.7195, 0.8216], ["N", 0.2228, 0.3553, 0.6156], ["Sr", 0.6899, 0.4714, 0.6505], ["Sr", 0.2012, 0.9716, 0.9292], ["O", 0.1793, 0.9634, 0.6634], ["O", 0.5034, 0.5463, 0.6136], ["N", 0.0833, 0.975, 0.7641], ["Si", 0.5222, 0.1125, 0.8133], ["O", 0.8092, 0.6273, 0.9665], ["N", 0.3966, 0.6356, 0.8727], ["Si", 0.5553, 0.7576, 0.8594], ["O", 0.9593, 0.3791, 0.7047], ["O", 0.9789, 0.5072, 0.9637], ["Si", 0.33, 0.4575, 0.883], ["O", 0.1725, 0.8211, 0.9649], ["Sr", 0.2298, 0.7427, 0.6655], ["Si", 0.9561, 0.6139, 0.8929], ["O", 0.4861, 0.2418, 0.8051], ["N", 0.6167, 0.4618, 0.7667], ["O", 0.1401, 0.3952, 0.8834], ["N", 0.7132, 0.7427, 0.8596], ["O", 0.1208, 0.7036, 0.9033], ["N", 0.8617, 0.4479, 0.7961], ["Si", 0.5104, 0.8514, 0.9553], ["N", 0.3041, 0.291, 0.7735], ["O", 0.9581, 0.6449, 0.6596], ["N", 0.1699, 0.2305, 0.6693]]}, "definitions": "The barrier for holes is the channel's valence edge less the insulator's, and that for electrons is the insulator's conduction edge less the channel's. By our own rule, the glass's valence edge passes over one filled level for every 20 anions, which in oxides usually puts it 0.2 to 0.7 eV under the highest, and with nitrogen can put it further. Its conduction edge passes over up to as many empty levels that are spread over fewer than ten atoms.", "run_times": ["r²SCAN and HSE06 on the channel's crystal (8 atoms): 8 s on 16 vCPUs (Intel Xeon).", "melt, quench and vibrations of the glass with PET-MAD, 6 runs (115 atoms): 3,086 to 3,284 s each on 4 vCPUs (AMD EPYC).", "r²SCAN relaxation of the glass in the DFT code, 6 runs (115 atoms): 226 to 850 s each on 16 vCPUs (AMD EPYC, Intel Xeon).", "levels of the glass in the DFT code, once with HSE06 and twice with dielectric-dependent PBE0, 6 runs (115 atoms): 249 to 459 s each on 16 vCPUs (AMD EPYC, Intel Xeon).", "melt and quench of the insulator on the channel with PET-MAD, 10 runs (286 atoms): 946 to 1,832 s each on 16 vCPUs (AMD EPYC, Intel Xeon).", "r²SCAN relaxation of the stack in the DFT code, 10 runs (382 atoms): 162 to 600 s each on 16 vCPUs (AMD EPYC, Intel Xeon)."]}